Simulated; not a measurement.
{"formula": "RbCeSe2", "space_group": "R-3m", "property": "band gap", "method": {"name": "HSE06, without phonons or spin–orbit coupling", "program": "dft", "known_error": "We have no test on such magnets, and in our tests on 44 magnetic insulators of 3d metals HSE06 missed the measured gap by 0.7 eV on average."}, "notes": ["Whether the gap is direct is judged in the zone of the magnetic cell, which is twice as large as the crystal's primitive cell and folds its bands.", "The remaining notes are on the crystal's structure and ground state.", "r²SCAN leaves the 4f electron of trivalent Ce at the Fermi level, which can make an insulator a metal. A partly filled 4f shell has several states in r²SCAN, and a calculation can end in one that is up to 0.1 eV per atom above the lowest.", "r²SCAN+rVV10 can choose the wrong magnetic order, or give one to a crystal that really has none."], "caution": "The crystal's structure or ground state is in some doubt; see the notes after the results.", "structure": {"cell": {"a": 4.394, "c": 23.62}, "sites": [["Rb", "3a", 0, 0, 0], ["Ce", "3b", 0, 0, 0.5], ["Se", "6c", 0, 0, 0.2343]], "relaxed_in": "r²SCAN+rVV10", "starting_structure": "a measured one from the Crystallography Open Database"}, "values": {"band_gap_eV": 3.03, "gap_type": "indirect", "least_direct_gap_eV": 3.15}, "ground_state": {"method": "r²SCAN+rVV10", "program": "dft", "energy_above_hull_meV_per_atom": 0, "band_gap_eV": 0.99, "magnetic_order": "antiferromagnetic", "kind_of_order_is_decided_in_this_method": false}, "notes_on_the_results": {"notes": ["The remaining notes are on the crystal's structure and ground state.", "The magnetic order is undecided, since the lowest states are too close to rank with confidence."]}, "run_times": {"this_property": ["HSE06 single point with band energies (8 atoms, 30 k-points, bands at 6 k-points, spin-polarised): 2.8 min on 16 vCPUs (AMD EPYC)."]}}